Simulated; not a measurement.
{"formula": "Pt3Au7", "space_group": "C2/m", "property": "electric field gradients and quadrupole couplings", "method": {"name": "r²SCAN", "program": "dft", "known_error": "These runs use's own PAW data, which differ from the ground state's."}, "notes": ["The gradients are for atoms at rest. Vzz is the tensor's principal value of largest size. A coupling is the size of eQVzz/h, for the isotope's tabulated quadrupole moment Q (Stone, IAEA, INDC(NDS)-0833, 2021). A site's number counts its element's sites in the structure's order.", "Spin–orbit coupling is left out, which can move the gradients at and beside Pt and Au. In our tests it moved some heavy elements' by next to nothing, and Bi's in Bi₂Se₃ by over half."], "caution": "Some of these results are doubtful; see the notes after them.", "structure": {"cell": {"a": 14.594, "b": 4.108, "c": 5.736, "beta": 102.46}, "sites": [["Pt", "2a", 0, 0, 0], ["Pt", "4i", 0.2006, 0, 0.5978], ["Au", "2c", 0, 0, 0.5], ["Au", "4i", 0.2001, 0, 0.1017], ["Au", "4i", 0.3987, 0, 0.6988], ["Au", "4i", 0.4001, 0, 0.1996]], "relaxed_in": "r²SCAN", "starting_structure": "a calculated one from the Alexandria database"}, "values": {"sites": {"Pt1": {"Vzz_1e21_V_per_m2": -1.73, "asymmetry": 0.18}, "Pt2": {"Vzz_1e21_V_per_m2": 1.01, "asymmetry": 0.79}, "Au1": {"Vzz_1e21_V_per_m2": 5.83, "asymmetry": 0.22, "Vzz_axis": "along b", "isotope": "197Au", "quadrupole_coupling_size_MHz": 77.2, "highest_NQR_line_MHz": 38.9}, "Au2": {"Vzz_1e21_V_per_m2": -3.46, "asymmetry": 0.5, "Vzz_axis": "at 28° to its shortest bond (to Pt)", "isotope": "197Au", "quadrupole_coupling_size_MHz": 45.8, "highest_NQR_line_MHz": 23.8}, "Au3": {"Vzz_1e21_V_per_m2": 5.43, "asymmetry": 0.33, "Vzz_axis": "at 51° to its shortest bond (to Pt)", "isotope": "197Au", "quadrupole_coupling_size_MHz": 71.8, "highest_NQR_line_MHz": 36.6}, "Au4": {"Vzz_1e21_V_per_m2": 5.62, "asymmetry": 0.02, "Vzz_axis": "at 47° to its shortest bond (to Au)", "isotope": "197Au", "quadrupole_coupling_size_MHz": 74.3, "highest_NQR_line_MHz": 37.2}}}, "ground_state": {"method": "r²SCAN", "program": "dft", "energy_above_hull_meV_per_atom": 36, "magnetic_order": "none"}, "notes_on_the_results": {"notes": ["At Au1, a coarser mesh of k-points changes the gradient by 6%.", "At Au2, a coarser mesh of k-points changes the gradient by 7%.", "By Löwdin's projections in the DFT code, Au1's d orbitals hold 9.74 electrons, and dxy + dx²−y² − (dxz + dyz)/2 − dz² is −0.02, with z along the axis of Vzz; Au3's d orbitals hold 9.72 electrons, and dxy + dx²−y² − (dxz + dyz)/2 − dz² is −0.02, with z along the axis of Vzz; Au4's d orbitals hold 9.74 electrons, and dxy + dx²−y² − (dxz + dyz)/2 − dz² is −0.01, with z along the axis of Vzz. These counts move charge from anions to cations, so they compare only between sites with like neighbours, and to about 0.03 electron. A positive imbalance makes Vzz more positive, but uneven p orbitals, which aren't counted, often outweigh it.", "The gradient at Pt1 and Pt2 is what is left of large parts that cancel.", "The gradient at Au1, Au2, Au3 and Au4 is less sure than the known error says. Those of linear gold(I) were 11 to 38% too small, and those of square-planar gold(III) up to 1.9 mm/s off, most of all where the measured one is near zero.", "At Pt1 and Pt2, a coarser mesh of k-points may change the gradient by up to a quarter, or by 0.04 × 10²¹ V/m² where it is small.", "We haven't compared a gradient at Pt1 and Pt2 with measurement, so the known error doesn't cover it."]}, "run_times": {"this_property": ["r²SCAN single point with electric field gradients (10 atoms, 2,520 k-points): 42 s on 16 vCPUs (Intel Xeon).", "r²SCAN single point with electric field gradients on a coarser k-mesh as a check (10 atoms, 1,296 k-points): 1.8 min on 16 vCPUs (Intel Xeon).", "r²SCAN single point (10 atoms, 576 k-points): 30 s on 16 vCPUs (Intel Xeon).", "Together these used 48 vCPU-minutes."]}}